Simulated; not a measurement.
{"formula": "TlInAs2O7", "space_group": "P-1", "property": "orbital make-up of the electronic states", "method": {"name": "r²SCAN, with Löwdin's projections of the states", "program": "our DFT code", "known_error": "In our tests on 61 crystals, our DFT code and VASP agreed within 0.05 eV on a centre and 1 point on a share nine times in ten, but another choice of orbitals often changes a share by 10 to 60% of itself, and typically moves a centre by 0.1 eV, or by 0.3 for an early metal's d and 0.7 for a metal's p."}, "notes": ["Our DFT code projects the states on free atoms' orbitals, made orthogonal by Löwdin's method, and our own script averages over energy, so counts and shares are approximate.", "A shell's centre is the mean energy of the middle 80% of its filled states, over all its element's atoms, and its marks are the means around their 10% and 90% points. Its count includes its share of the bonds, so a formally empty shell has one too.", "What a shell has below the lowest energy that is counted, as in the 2s bands of N, O and F, is left out, so its count can be short.", "Energies are from the valence-band top, and states are counted down to −12 eV, or −17 for Tl 6s, In 5s and As 4s. A shell may have gaps between its marks, so its centre is a mean and needn't be a level. Weight in a distant band can pull a mark far out, and the centre too.", "The shares of the highest filled and the lowest empty state are means over any states that are degenerate with them. Those within 0.3 eV can differ, since a flatter band nearby can outweigh that state.", "The rest of the states lies in shells that aren't named, such as most elements' outer s, or in no orbital, as between the atoms.", "These states are calculated without spin–orbit coupling, which would split In 5p and Tl 6p.", "The remaining notes are on the crystal's structure and ground state.", "The gap in r²SCAN is typically 20 to 30% too narrow, by our tests."], "structure": {"cell": {"a": 7.842, "b": 8.641, "c": 10.551, "alpha": 88.75, "beta": 89.97, "gamma": 74.35}, "sites": [["Tl", "2i", 0.1529, 0.4599, 0.1783], ["Tl", "2i", 0.1811, 0.9406, 0.3188], ["In", "2i", 0.2358, 0.2309, 0.6015], ["In", "2i", 0.2378, 0.7383, 0.9053], ["As", "2i", 0.1269, 0.6691, 0.6017], ["As", "2i", 0.1572, 0.1486, 0.9267], ["As", "2i", 0.4325, 0.3271, 0.8579], ["As", "2i", 0.4496, 0.7974, 0.6323], ["O", "2i", 0.0081, 0.2866, 0.0079], ["O", "2i", 0.0104, 0.7807, 0.4823], ["O", "2i", 0.0756, 0.7776, 0.7339], ["O", "2i", 0.1069, 0.1739, 0.7719], ["O", "2i", 0.1025, 0.485, 0.6176], ["O", "2i", 0.1882, 0.9648, 0.9883], ["O", "2i", 0.2653, 0.4926, 0.8691], ["O", "2i", 0.3306, 0.9734, 0.5717], ["O", "2i", 0.3411, 0.2612, 0.4187], ["O", "2i", 0.3502, 0.6541, 0.5682], ["O", "2i", 0.3642, 0.1858, 0.9537], ["O", "2i", 0.3757, 0.6588, 0.0833], ["O", "2i", 0.4522, 0.7728, 0.7903], ["O", "2i", 0.4571, 0.2544, 0.7107]], "relaxed_in": "r²SCAN", "starting_structure": "a calculated one from the Materials Project"}, "values": {"filled_shells": {"Tl 6s": {"electrons_per_atom": 1.9, "centre_eV": -1.95, "lower_mark_eV": -4.1, "upper_mark_eV": -0.1}, "Tl 6p": {"electrons_per_atom": 0.4, "centre_eV": -2.27, "lower_mark_eV": -4.6, "upper_mark_eV": -1.0}, "In 5s": {"electrons_per_atom": 0.5, "centre_eV": -5.69, "lower_mark_eV": -8.6, "upper_mark_eV": -2.5}, "In 5p": {"electrons_per_atom": 0.7, "centre_eV": -4.03, "lower_mark_eV": -7.1, "upper_mark_eV": -1.7}, "As 4s": {"electrons_per_atom": 0.6, "centre_eV": -8.67, "lower_mark_eV": -10.2, "upper_mark_eV": -6.4}, "As 4p": {"electrons_per_atom": 1.2, "centre_eV": -4.79, "lower_mark_eV": -6.8, "upper_mark_eV": -2.6}, "O 2p": {"electrons_per_atom": 4.9, "centre_eV": -2.45, "lower_mark_eV": -6.1, "upper_mark_eV": -0.7}}, "shares_within_0.3_eV_of_the_valence_band_top_percent": {"O 2p": 58, "Tl 6s": 37, "Tl 6p": 1, "As 4p": 1, "In 5p": 1, "the rest": 3}, "shares_within_0.3_eV_of_the_conduction_band_bottom_percent": {"O 2p": 23, "In 5s": 21, "As 4s": 19, "Tl 6p": 14, "Tl 6s": 2, "In 5p": 2, "As 4p": 2, "the rest": 16}, "shares_of_the_highest_filled_state_percent": {"O 2p": 59, "Tl 6s": 37, "In 5p": 1, "Tl 6p": 1, "the rest": 2}, "shares_of_the_lowest_empty_state_percent": {"O 2p": 26, "In 5s": 24, "As 4s": 23, "Tl 6p": 7, "Tl 6s": 4, "In 5p": 1, "As 4p": 1, "the rest": 15}}, "ground_state": {"method": "r²SCAN", "program": "our DFT code", "energy_above_hull_meV_per_atom": 0, "magnetic_order": "none"}, "run_times": {"this_property": ["Our DFT code, r²SCAN single point with density of states (44 atoms, 36 k-points, 336-point k-mesh for the density of states): 4.4 min on 16 vCPUs (AMD EPYC)."]}}